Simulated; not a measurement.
{"formula": "Ru2In2Ga", "space_group": "P4/mbm", "property": "electric field gradients and quadrupole couplings", "method": {"name": "r²SCAN", "program": "dft", "known_error": "In our tests on 74 crystals, 83 quadrupole couplings of various elements lay typically 10% from the measured ones, and within 25% four times in five, though small ones can be far off."}, "notes": ["The gradients are for atoms at rest. Vzz is the tensor's principal value of largest size. A coupling is the size of eQVzz/h, for the isotope's tabulated quadrupole moment Q (Stone, IAEA, INDC(NDS)-0833, 2021).", "Spin–orbit coupling is left out, which can move the gradients at and beside In. In our tests it moved some heavy elements' by next to nothing, and Bi's in Bi₂Se₃ by over half."], "caution": "Some of these results are doubtful; see the notes after them.", "structure": {"cell": {"a": 6.498, "c": 4.109}, "sites": [["Ru", "4g", 0.1458, 0.6458, 0], ["In", "4h", 0.3392, 0.8392, 0.5], ["Ga", "2a", 0, 0, 0]], "relaxed_in": "r²SCAN", "starting_structure": "a calculated one from the Alexandria database"}, "values": {"sites": {"Ru": {"Vzz_1e21_V_per_m2": 3.49, "asymmetry": 0.31, "isotope": "101Ru", "quadrupole_coupling_size_MHz": 38.8, "highest_NQR_line_MHz": 11.4}, "In": {"Vzz_1e21_V_per_m2": -15.6, "asymmetry": 0.99, "isotope": "115In", "quadrupole_coupling_size_MHz": 291, "highest_NQR_line_MHz": 44.4}, "Ga": {"Vzz_1e21_V_per_m2": 18.1, "asymmetry": 0.0, "Vzz_axis": "along c", "isotope": "69Ga", "quadrupole_coupling_size_MHz": 74.7, "highest_NQR_line_MHz": 37.3}}}, "ground_state": {"method": "r²SCAN", "program": "dft", "energy_above_hull_meV_per_atom": 74, "magnetic_order": "none"}, "notes_on_the_results": {"notes": ["By Löwdin's projections, Ga's p orbital along the axis of Vzz holds 0.50 electrons, and the two across it 0.77 each on average. These counts move charge from anions to cations, so they compare only between sites with like neighbours, and to about 0.03 electron. In our tests such counts followed large changes of a gradient, but not always those of about 10%.", "At Ru and In, a coarser mesh of k-points may change the gradient by up to a quarter, or by 0.04 × 10²¹ V/m² where it is small.", "Where the asymmetry is near 1, Vzz's sign and axis say little."]}, "run_times": {"this_property": ["r²SCAN single point with electric field gradients (10 atoms, 2,268 k-points): 11 s on 16 vCPUs (AMD EPYC).", "r²SCAN single point with electric field gradients (10 atoms, 1,078 k-points): 52 s on 4 vCPUs (Intel Xeon).", "r²SCAN single point (10 atoms, 504 k-points): 41 s on 4 vCPUs (Intel Xeon).", "Together these used 9.1 vCPU-minutes."]}}